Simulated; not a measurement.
{"formula": "Rb3Ac2BiS6", "space_group": "C2/m", "property": "point defect", "of": {"defect": "S vacancy", "site": ["S", "8j", 0.2295, 0.3391, 0.7059]}, "method": {"name": "r²SCAN+rVV10 supercell at one k-point, searched from several starting structures in PBEsol, corrected for its size, and set against HSE06's band edges", "program": "VASP 6.6.1, with our DFT code for the band edges and the permittivity, and pydefect 0.10.1 for the correction", "known_error": "Seven anion vacancies' levels were 0.6 eV from measured ones on average; formation energies were 0.5 eV off for Schottky and Frenkel pairs, nearly all in halides, and a like calculation of neutral oxygen vacancies was 0.8 eV off."}, "notes": ["Charges from +2 to −4 were calculated, in a supercell of 48 atoms whose images lie 11.8 Å apart. There, at one mean-value k-point, away from Γ, VASP relaxed 20 defect structures with PBEsol, and then, with r²SCAN+rVV10, the best at each charge that the defect held. A relaxation stops, often at its first step in the second functional, once it is predicted to gain under 4 meV more in the first or 8 meV in the second, and that gain is counted. One that runs out of steps may have up to 50 meV left. The size correction (after Kumagai and Oba) uses a static permittivity of 9 to 22 by axis. Of two sites it is on the one that is lowest at a charge of +2, by 0.06 eV in PBEsol. Its other charges were started only there, and on another site its levels may differ.", "The remaining notes are on the crystal's structure and ground state.", "Without spin–orbit coupling, the gap in r²SCAN+rVV10 of a compound of Pb, Bi or Po can be far wider than the real one, as it is in PbTe and Bi₂Te₃.", "With spin–orbit coupling a gap in r²SCAN+rVV10 is usually too narrow, so it needn't be nearer the real one than the gap without."], "caution": "Some of these results are doubtful; see the notes after them.", "values": {"host_band_gap_eV": 3.76, "stable_charges": null, "transition_levels": [{"charges": "+2/+1", "above_valence_band_eV": 1.83, "below_conduction_band_eV": 1.93}, {"charges": "+1/0", "above_valence_band_eV": 1.97, "below_conduction_band_eV": 1.79}, {"charges": "0/-2", "above_valence_band_eV": null, "below_conduction_band_eV": null}], "formation_energy_with_fermi_level_at_valence_band_top_eV": {"+2": -1.1, "+1": 0.73, "0": 2.69, "-1": 5.8, "-2": null}, "formation_energy_with_fermi_level_in_mid_gap_eV": 2.61, "growth_for_these_energies": {"favours_the_defect": "most", "chemical_potentials_from_elements_at_0_K_eV": {"S": -1.08}, "in_equilibrium_with": ["elemental Bi", "solid RbBiS₂ from the Materials Project", "solid Rb₃BiS₃ (structure by analogy)"]}, "opposite_growth": {"chemical_potentials_from_elements_at_0_K_eV": {"S": -0.21}, "in_equilibrium_with": ["solid RbAcS₂ (structure by analogy)", "solid AcS₂ (structure by analogy)", "solid Rb₂S₃ from the Materials Project"], "adds_to_formation_energy_eV": 0.87}, "unpaired_electrons": {"+2": 0, "+1": 1, "0": 0, "-2": 0}, "capture_of_a_carrier": {"charge_before": 2, "captures": "electron", "zero_phonon_line_eV": 1.93, "relaxation_energy_eV": 0.64, "mean_phonon_energy_meV": 21, "huang_rhys_factor": 30.8, "classical_barrier_to_nonradiative_capture_eV": 0.65, "emission_peak_if_radiative_eV": 1.29, "emission_width_at_300_K_eV": 0.44}}, "structure": {"cell": {"a": 7.508, "b": 13.004, "c": 8.04, "beta": 108.14}, "sites": [["Rb", "2a", 0, 0, 0], ["Rb", "4g", 0, 0.3337, 0], ["Bi", "2d", 0, 0.5, 0.5], ["Ac", "4h", 0, 0.1667, 0.5], ["S", "4i", 0.2467, 0, 0.7055], ["S", "8j", 0.2295, 0.3391, 0.7059]], "relaxed_in": "r²SCAN+rVV10", "starting_structure": "a calculated one from the Alexandria database"}, "ground_state": {"method": "r²SCAN+rVV10", "program": "our DFT code", "energy_above_hull_meV_per_atom": 3, "magnetic_order": "none"}, "notes_on_the_results": {"notes": ["Aligned by the mean electrostatic potential, HSE06's valence-band top lies 0.28 eV below r²SCAN+rVV10's, and its conduction-band bottom 0.22 eV above r²SCAN+rVV10's, whose gap is 3.26 eV with the supercell's settings. These values leave out spin–orbit coupling, which narrows the ground state's gap by 0.53 eV. Unless it is said below, a deep level stays put while those edges move, so its depth changes by that edge's shift.", "At a charge of +2, its nearest Bi (at first 2.88 Å away) moves about 0.25 Å outwards, its 2 nearest Ac (at first 2.99 Å away) move about 0.25 Å outwards, and its 3 nearest Rb (at first 3.33 to 3.43 Å away) move about 0.1 Å outwards. At a charge of +1, with one unpaired electron and 72% of the atoms' spin on one Bi and one S, its nearest Bi (at first 2.88 Å away) moves about 0.05 Å inwards, its 2 nearest Ac (at first 2.99 Å away) move about 0.15 Å outwards, and its 3 nearest Rb (at first 3.33 to 3.43 Å away) move about 0.05 Å outwards. At a charge of 0, its nearest Bi (at first 2.88 Å away) moves about 0.4 Å inwards, its 2 nearest Ac (at first 2.99 Å away) move about 0.1 Å outwards, and its 3 nearest Rb (at first 3.33 to 3.43 Å away) move about 0.05 Å outwards. At a charge of −3, with one unpaired electron and 79% of the atoms' spin on one Bi, one Bi atom nearby moves 2.8 Å, into the empty site, and then has 2 Ac at 3.34 Å and 3 Rb at 3.42 to 3.57 Å. At a charge of −4, one Bi atom nearby moves 2.8 Å, into the empty site, and then has 2 Ac at 3.19 Å and 3 Rb at 3.37 to 3.58 Å.", "At a charge of −2 it or the atoms near it can rearrange, but the best such structure that was found misses being stable by 0.58 eV where it comes nearest: one Bi atom nearby moves 1.1 Å, and then has 2 S at 2.86 to 2.93 Å and 1 Ac at 3.48 Å.", "These energies put the crystal 3 meV per atom above its competing phases of other formulas, which is within the functional's error, so it is taken as level with them, which narrows the chemical potentials' range or fixes them.", "At a charge of +2 the defect can capture an electron from the conduction-band bottom, which frees 1.93 eV. The atoms then move, by 5.8 amu^½ Å in mass-weighted distance, and give 0.64 eV to phonons, so the emission peaks at 1.29 eV. Of that relaxation, 0.27 eV is the correction for the cell's size, mostly for the ions' polarisation beyond it. The motion and its forces are only those within the cell. By the forces that set off that motion, the phonons' mean energy is 21 meV, and so the Huang–Rhys factor is 31. That makes the band 0.27 eV wide at half its height in the cold, and 0.44 eV at 300 K. The two states' parabolas cross 0.65 eV up, which is the classical barrier to capture without light. Any error in HSE06's gap passes into these energies. Stiff modes rule the phonons' mean energy, so the Huang–Rhys factor is a lower bound. In our tests in GaN, this method's emission peaks were 0.15 to 0.9 eV too low.", "At a charge of −4 at least one starting structure didn't settle, or rearranged the whole cell, and is left out. At a charge of −3 or −4 the defect has more electrons than its kind usually holds. The extra electrons may be trapped on the host's atoms beside it, and no run shows whether they would be lower if trapped far away.", "The closed shell at a charge of −2 came out unstable beside a stable open one, from whose structure it wasn't started. So a lower form or spin of it may have been missed, and its energy and levels aren't settled. A charge more negative than −2 would be unusual for this defect, and isn't counted. Whether a charge more negative than −2 is stable isn't known, since that turns on an energy that this method can't give.", "These numbers aren't settled, and are only for information. The charges that came out stable are +2, +1, 0, −3 and −4. With the Fermi level at the valence-band top, the formation energy came out at 8.78 eV at a charge of −2, 10.96 eV at −3 and 14.19 eV at −4. Counted from the valence-band top, the runs put the level (0/−3) at 2.75 eV and the level (−3/−4) at 3.23 eV.", "With the Fermi level less than 0.55 eV above the valence-band top its energy is below zero, so it would form until it had pushed the Fermi level back.", "The charge +1 is stable by only 0.07 eV, which is within this method's error, so it may not be stable at all. At a charge of −3 and −4 it has in effect become Bi on S's site beside a vacancy of Bi. No barrier to that change was calculated, so a plain vacancy may persist, with other levels. Only the nearest neighbours are listed, so longer bonds may be left out. In such a compound of Bi, HSE06's gap may be too wide as well as too narrow, and the levels' depths err with it. The edges' error also passes into the formation energies of charged states, and of those with a shallow or localised carrier."]}, "run_times": {"this_property": ["Our DFT code, r²SCAN single point, 2 runs (12 atoms): 9 s (3×3×3 k-mesh) and 23 s (5×5×5 k-mesh) on 4 vCPUs (AMD EPYC).", "Our DFT code, r²SCAN single point with band energies, 3 runs (12 atoms, 3×3×3 k-mesh): from 13 s (bands at 75 k-points) to 14 s (bands at 78 k-points) on 16 vCPUs (AMD EPYC), summing to 40 s.", "Our DFT code, r²SCAN single point with band energies (12 atoms, 63 k-points, bands at 4 k-points): 28 s on 4 vCPUs (AMD EPYC).", "Our DFT code, HSE06 single point with band energies (12 atoms, 18 k-points, bands at 6 k-points): 3.9 min on 16 vCPUs (AMD EPYC).", "Our DFT code, r²SCAN DFPT Γ-point phonons, permittivity and Born charges with their ground state (12 atoms, 3×3×3 k-mesh, 4×4×4 k-mesh for the field's response in a reduced basis, 384-point k-mesh for the sum of the electric susceptibility): 3.8 min on 16 vCPUs (AMD EPYC).", "pydefect, finite-size charge corrections, 25 runs: 2 s each on 4 vCPUs (AMD EPYC), summing to 50 s.", "Its runs, timed or not, include those on the perfect crystal, and any on an element, but not those behind its hull of competing phases."]}}